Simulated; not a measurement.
{"fragment": "SiHI2", "formula": "SiHI2", "face": "Mo(110)", "about": "Part of a network of reactions for the thermal atomic layer deposition of Mo on itself. The slab was cut from the crystal at rev-vdW-DF2's lattice (a = 3.149 Å), and is 6.7 Å thick, with its lowest 50% of atoms held. In rev-vdW-DF2's tests of this slab with Cl, CO and an adatom, a finer k-mesh than the energies' moved an energy of adsorption by up to 0.03 eV (1.5%), a wider cell (where the site was the same) by 0.02 eV (0.8%), and more held layers by 0.02 eV (0.9%), where the percentages are of those energies' mean size. ", "method": "Plane-wave PAW DFT. rev-vdW-DF2 made the structures and vibrations, from starts that learned potentials proposed, and r²SCAN+rVV10, optB88-vdW and RPBE are single points on those structures. optB88-vdW is close kin to rev-vdW-DF2, so their agreement shows little, and RPBE has no dispersion, so it binds large fragments too weakly. A star marks what is adsorbed. Each fragment is alone in its cell on a clean face, where a film that grows is crowded and rough. Energies are electronic, with no zero-point energy unless they say so. The slab is Mo64, with its lowest 32 atoms held, in a cell of 1.12 nm² by 22.5 Å, with a dipole correction. Its k-mesh is 2×2 shifted for structures and 3×3 for energies, which are extrapolated from a Gaussian smearing of 0.2 eV. Each energy had a search for lower electronic states. rev-vdW-DF2's also tested for a magnet, and the other methods have spin only where it found one. Free molecules and solids were relaxed in rev-vdW-DF2 too, in cells and meshes of their own, and each method has one cutoff for them and the slab. Atoms count as bonded within 1.22 times the sum of their covalent radii plus 0.1 Å, and hollows of different stacking aren't told apart. Wavenumbers are with the slab held still, so by the reduced mass the stretch of a bond to one of its atoms is too low, by up to about half where that atom is much the lighter.", "search": "The learned potential PET-MAD relaxed 112 starts, which were made by docking it at random sites. Another learned potential relaxed 144 more starts. DFT relaxed 2 of the proposed structures.", "known_errors": ["Against 9 binding energies of H, O and small molecules on Ru, Rh and Ir, derived from measurements, the mean absolute error was 0.33 eV (29% of the mean size) in rev-vdW-DF2, 0.49 (43%) in r²SCAN+rVV10, 0.33 (29%) in optB88-vdW and 0.29 (25%) in RPBE. In rev-vdW-DF2, all of them were too strong. RPBE's error is mostly that of NH₃ and two alkanes, which it binds too weakly or not at all. In rev-vdW-DF2, 7 differences between them of over 0.2 eV (0.61 on average) were 25% off, and 100% had the right sign. So rev-vdW-DF2 missed our pass mark (0.2 eV and 25%, with differences under 50% off and 85% right in sign). Trends between faces are barely tested. No measured case had a halogen, a precursor or a large ligand, or was on Mo or a compound.", "A random 75 early fragments were searched again, about three times as hard and from another seed. In rev-vdW-DF2 that found a state over 0.1 eV lower (3% of a mean formation energy) in 6 of them, by at most 0.8 eV. The larger ones among them had had about 50 to 65 starts on PET-MAD, where later ones have 112."], "first_starts_that_became_something_else_on_PET-MAD": {"SiH* + 2 I*": 50, "H* + 2 I* + Si*": 28, "SiI* + H* + I*": 18, "SiHI* + I*": 16}, "outcome": "No minimum was found in which it stays whole. In rev-vdW-DF2 the lowest of its starts relaxed to SiH* + 2 I*.", "run_times": ["a search for a fragment's poses with the learned potential PET-MAD (68 atoms): 845 s on 16 vCPUs (Intel Xeon).", "relaxations with a learned potential, and not DFT (68 atoms): 18 s on one shared H100.", "rev-vdW-DF2 relaxation of a slab, 3 runs (64 to 68 atoms): 29 to 87 s each on 16 vCPUs (AMD EPYC).", "rev-vdW-DF2 single point on a slab, with a search for lower electronic states, 2 runs (64 atoms): 19 to 242 s each on 16 vCPUs (AMD EPYC).", "r²SCAN+rVV10 single point on a slab, with a search for lower electronic states (64 atoms): 123 s on 16 vCPUs (AMD EPYC).", "optB88-vdW single point on a slab, with a search for lower electronic states (64 atoms): 37 s on 16 vCPUs (AMD EPYC).", "RPBE single point on a slab, with a search for lower electronic states (64 atoms): 32 s on 16 vCPUs (AMD EPYC)."]}